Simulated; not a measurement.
{"formula": "PtSi3P2", "space_group": "P1", "property": "surface energy and band edges", "of": {"face": "(2 0 -3)", "terminations": ["0.5 Si (out of PtSi2P), with SiP at 1.50 Å beneath it as cut", "PtSi1.5P (out of PtSi2P), with SiP at 0.21 Å beneath it as cut"]}, "method": {"name": "r²SCAN on a slab, with HSE06 for the band edges that are marked so", "program": "dft", "known_error": "In our tests on ten faces, ionisation energies were on average 0.4 eV off in HSE06 and 0.8 in r²SCAN, and up to 1.1 and 1.7 too low (MgO), and seven faces' affinities 0.3 and 0.4 eV off on average, and up to 0.9 and 1.2; the surface energy is untested."}, "notes": ["The band edges given are the crystal's own.", "Broken Si–P and Si–Si bonds may be left dangling, and a face that rebonds can have a far lower energy and other band edges.", "The surface stress is rough: in our test on one face of a metal, it went from 0.8 to 1.9 N/m with the mesh and the thickness.", "The cut shares one plane's atoms unevenly between the two sides, and a face that ends in a whole plane can have very different values.", "The cut breaks 6.2 Si–P (2.27 to 2.33 Å), 3.5 Pt–Si (2.37 to 2.45 Å), 2.7 Pt–P (2.44 to 2.46 Å) and 1.8 Si–Si (2.35 to 2.36 Å) bonds per nm², for the two new faces together.", "The slab's two sides differ, so its energy and stress are their means, and any pair of numbers is in the order of the terminations.", "The slab is bare and stoichiometric. A learned potential (PET-OMat) chose its cut and starting positions, from which r²SCAN relaxed it, with its middle held. A reconstruction may have been missed.", "The values leave out spin–orbit coupling."], "caution": "Some of these results are doubtful; see the notes after them.", "values": {"mean_surface_energy_J_per_m2": 1.57, "ionisation_energy_eV": [5.16, 5.25], "electron_affinity_eV": [4.45, 4.54], "ionisation_energy_hse06_eV": [5.28, 5.45], "electron_affinity_hse06_eV": [4.26, 4.43], "work_function_eV": [4.75, 4.84], "mean_tensile_surface_stress_averaged_over_directions_N_per_m": 0.4, "outer_atoms_move_out_from_slab_middle_A": [{"Si": -0.4}, {"Pt": -0.22, "Si": {"least": -0.68, "greatest": 0.12}, "P": 0.15}]}, "structure": {"cell": {"a": 4.868, "b": 5.502, "c": 8.104, "alpha": 91.51, "beta": 93.48, "gamma": 108.03}, "sites": [["Pt", "1a", 0, 0, 0], ["Pt", "1a", 0.1471, 0.283, 0.442], ["Si", "1a", 0.2045, 0.7375, 0.8379], ["Si", "1a", 0.3245, 0.0389, 0.2457], ["Si", "1a", 0.5012, 0.3092, 0.6743], ["Si", "1a", 0.7083, 0.6155, 0.1107], ["Si", "1a", 0.8134, 0.2471, 0.1961], ["Si", "1a", 0.8156, 0.8932, 0.5152], ["P", "1a", 0.339, 0.403, 0.9203], ["P", "1a", 0.4431, 0.682, 0.3273], ["P", "1a", 0.6423, 0.9778, 0.7593], ["P", "1a", 0.9427, 0.5554, 0.6046]], "relaxed_in": "r²SCAN", "starting_structure": "a calculated one from the Materials Project", "slab": {"atoms": 108, "thickness_A": 16.4, "surface_cell": {"a": 5.5, "b": 20.57, "gamma": 88.5}}}, "ground_state": {"method": "r²SCAN", "program": "dft", "energy_above_hull_meV_per_atom": 0, "magnetic_order": "none"}, "notes_on_the_results": {"notes": ["Relaxing forms new Si–P bonds of 2.27 Å in place of severed ones.", "It moves Si atoms by up to 1.7 Å, so the values are of a face that has rearranged, and may no longer end as it was cut.", "The slab has no gap, because its faces have states of their own or charge passes between them. Moments or a larger reconstruction could open a gap and lower the energy.", "HSE06 was run on a mesh that is coarse for a slab with no gap, so its band edges are less sure.", "Another cut of this face gives 1.57 J/m², as the mean of its two sides.", "The remaining notes are on the crystal's structure and ground state.", "At its size, the gap in r²SCAN is typically 20 to 40% too narrow, by our tests, and can be under half the real one."]}, "run_times": {"this_property": ["The learned potential PET-OMat, first guess at the structure, which DFT may not use (12 atoms): 11 s on 4 vCPUs (AMD EPYC).", "The learned potential PET-OMat, screening and relaxations of candidate slabs, 5 runs (at most 128 atoms): from 70 s (1 face) to 6.8 min (18 faces) on 16 vCPUs (AMD EPYC), summing to 15 min.", "r²SCAN single point, 43 runs: from 13 s (12 atoms, 180 k-points) to 7.0 min (144 atoms, 24 k-points, cell with vacuum) on 16 vCPUs, summing to 1.8 h.", "r²SCAN relaxation in a fixed cell, 15 runs (cell with vacuum): from 44 s (48 atoms, 8 k-points, 6 steps) to 12 min (108 atoms, 16 k-points, 14 steps) on 16 vCPUs (AMD EPYC), summing to 48 min.", "r²SCAN single point with band energies (72 atoms, 50 k-points, bands at 22 k-points, cell with vacuum): 3.8 min on 16 vCPUs (AMD EPYC).", "r²SCAN single point with band energies, 2 runs (12 atoms, bands at 1 k-point): 21 s (80 k-points) and 24 s (96 k-points) on 4 vCPUs (AMD EPYC).", "HSE06 single point with band energies (12 atoms, 80 k-points, bands at 7 k-points): 50 s on 16 vCPUs (Intel Xeon).", "HSE06 single point, 5 runs (cell with vacuum): from 28 min (48 atoms, 8 k-points) to 53 min (72 atoms, 5 k-points) on 16 vCPUs (AMD EPYC), summing to 3.4 h.", "Together these used 101 vCPU-hours.", "These runs were for 8 cuts of its faces together."]}}